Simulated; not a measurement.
{"formula": "CuPdSbSe3", "space_group": "P2_12_12_1", "property": "spin–orbit splittings at the band edges", "method": {"name": "r²SCAN with spin–orbit coupling", "program": "dft", "known_error": "In our tests on 11 semiconductors with no atom heavier than tellurium, r²SCAN's split-off energies were typically 5% under the measured ones (in Carrier and Wei, arXiv:cond-mat/0403409), while its gaps are usually too narrow, and its spin splittings have had only one test against measurement (Sakano et al., arXiv:1205.3005)."}, "notes": ["The bands, and so the gap, were made self-consistent with spin–orbit coupling, with no atom moved.", "Coordinates of k are in the reciprocal axes of the conventional cell.", "The remaining notes are on the crystal's structure and ground state.", "r²SCAN puts Cu's and Ag's filled d levels too high, so such a compound's gap is typically 0.6 to 1.1 eV too narrow, and can close."], "values": {"r²SCAN_gap_without_the_coupling_eV": 0.52, "r²SCAN_gap_with_the_coupling_eV": 0.49, "valence_top_at": "near k = (0.38, 0.12, 0)", "conduction_bottom_at": "near k = (0.33, 0, 0)", "valence_spin_splitting_meV": 35, "conduction_spin_splitting_meV": 14}, "structure": {"cell": {"a": 5.195, "b": 7.931, "c": 13.363}, "sites": [["Cu", "4a", 0.0316, 0.1141, 0.4377], ["Pd", "4a", 0.009, 0.6344, 0.7503], ["Sb", "4a", 0.0531, 0.1247, 0.1314], ["Se", "4a", 0.2192, 0.1339, 0.9138], ["Se", "4a", 0.2316, 0.6303, 0.9155], ["Se", "4a", 0.2504, 0.6183, 0.2039]], "relaxed_in": "r²SCAN", "starting_structure": "a calculated one from the Open Quantum Materials Database"}, "ground_state": {"method": "r²SCAN", "program": "dft", "energy_above_hull_meV_per_atom": 0, "magnetic_order": "none"}, "notes_on_the_results": {"notes": ["Without the coupling, neither edge is a threefold level that lies clear of the other bands, so no split-off energy is given.", "Spins at the valence edge: the band's two branches lie 35 meV apart. The edge lies 0.181 Å⁻¹ from the zone-boundary point k = (0.5, 0, 0), where time reversal makes them meet, and 184 meV higher than the band there. That is more than the splitting, so the edge has been moved by something else, and no linear coefficient describes it. Close to that point the band's branches part by 2αk, with α of 1.48 eV Å along [1 0 0] and next to nothing across it, which doesn't count as the edge's.", "Spins at the conduction edge: the band's two branches lie 14 meV apart, with their spins along [1 0 0]. The edge is a valley away from the k-points at which time reversal makes them meet, so it has no linear coefficient. Of such points the band comes nearest to the edge at the zone-boundary point k = (0, 0, 0.5), 232 meV higher, near which its branches part by 2αk, with α of 0.84 eV Å along [0 0 1] and next to nothing across it."]}, "run_times": {"this_property": ["r²SCAN+SOC single point with band energies (24 atoms, 30 k-points, with a search for the band edges over many further k-points): 4.3 min on 16 vCPUs (AMD EPYC)."]}}